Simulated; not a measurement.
{"compound": "Rh(C8H13O3)3", "formula": "C24H39O9Rh", "g_per_mol": 574.5, "ligands_with_charges_guessed_from_their_bond_lengths": {"C8H13O3": "CC([O-])=CC(=O)OC(C)(C)C, bound by 2 O in the start"}, "crystal": "This packing is hypothetical. The start is the measured structure of Fe(C8H13O3)3 (at 173 K, Urs et al., 2000, doi:10.1107/S010827010001249X; COD 2011456), with its Fe replaced by Rh. A real crystal of the compound, if there is one, may pack or join in another way, which would probably make it less volatile. As it's used here, it's in P2_1/c and is made of molecules, with 4 C24H39O9Rh in a primitive cell.", "method": "Plane-wave PAW DFT in VASP 6.6.1, at 520 eV, without spin–orbit coupling. rev-vdW-DF2 relaxed the crystal, with its cell and in its starting symmetry unless a mode at Γ proved clearly unstable, and the free molecule. r²SCAN-D4, r²SCAN+rVV10 and, in all but the dearest crystals, PBE0-D4 are single points on those structures. The compound is taken to stay this crystal and to evaporate whole: melting, other crystal forms, the loss of a ligand and decomposition weren't calculated, so a value doesn't show that it can be sublimed. Each molecule is in a cube that keeps it over 9 Å from its images, with a dipole correction. The crystal's k-mesh is 2×1×1 for its energies, in a primitive cell of 9.5×16.1×17.6 Å, and repeats over at least 10.5 Å for its relaxation. PBE0's exact exchange is cut off at 7 Å in both phases. No larger or smaller molecule was tried in the vapour. Its vibrations weren't calculated, so it has no vapour pressure, and the crystal's stability is untested.", "known_errors": ["In a check against measurements, rev-vdW-DF2 met our marks for enthalpies and temperatures, but missed our mark for changes between like compounds. They're mostly halides, carbonyls, cyclopentadienyls and β-diketonates, with no amide or alkoxide. Some vibrations, single points and gases' shapes were redone after its first scores.", "On 69 measured crystals the enthalpy's mean error was 13% in rev-vdW-DF2, 13% in r²SCAN-D4, 19% in r²SCAN+rVV10 and 11% in PBE0-D4, with biases of +8%, +3%, +17% and +3%. Part of that is the measurements', as two of one compound differ by 13% on average, in the 39 that have several. In rev-vdW-DF2 the change between 92 like pairs was off by 14 kJ/mol (81% of its mean size), with the right sign in 40 of the 53 changes of 10 kJ/mol or more.", "On 29, the kelvins at which a measured pressure is reached were off by 8%, 12%, 8% and 12%, in that order of methods, and the pressures by a mean 1.0, 1.6, 1.0 and 1.7 powers of ten. For the 16 metal-organics, hypothetical packings included, log10 of the calculated pressure over the measured one averaged +1.2, +1.9, +0.1 and +2.4, and 9 M(acac)3's entropies of sublimation were 12 to 20% too high, which r²SCAN+rVV10's high enthalpies offset.", "Hypothetical packings were off by 24% in 25 enthalpies and 15% in 6 temperatures, in rev-vdW-DF2. The worst temperature, ZrBr4's, was off by -44%.", "A second DFT program, our DFT code, repeated 44 early crystals' static energies on the same structures. It differed by a mean 1.5% in r²SCAN+rVV10, but was always lower in rev-vdW-DF2: by 4 to 7% for compounds with carbon, and by up to 18% for halides.", "In small crystals, 680 eV (six tested) or finer grids (five) moved the static energies by 0.6% at most. Another 3 Å on the least vacuum and the mesh's least repeat (eleven) moved them by up to 0.3%, or 2% in SbI3. A larger cell for the vibrations moved six crystals' entropies by up to 1.6%, and their lowest optical modes by up to 7%, but in 39 whose first cell had forces of over 0.04 eV/Å it moved the entropy by up to 6%, and in 17 of those a low mode by 10 to 58%. ", "For a random 30 early molecules of over 35 atoms, a longer search of the gas's shapes, from another seed, gained at most 0.6 kJ/mol (0.3% of the static energy). "], "spin": {"net_unpaired_electrons": "0", "about": "No other spin of the crystal's own molecule was calculated."}, "sublimation": [{"change": "Rh(C8H13O3)3, crystal → Rh(C8H13O3)3, gas", "static_energy_kJ_per_mol": {"rev-vdW-DF2": 160.4, "r²SCAN-D4": 142.8, "r²SCAN+rVV10": 167.6, "PBE0-D4": 135.5, "range": "32.1 kJ/mol, 21% of their mean size"}, "enthalpy_at_298_K_kJ_per_mol_guessed_as_2RT_less": {"rev-vdW-DF2": 155.4, "r²SCAN-D4": 137.9, "r²SCAN+rVV10": 162.6, "PBE0-D4": 130.5, "range": "32.1 kJ/mol, 22% of their mean size"}}], "parts_of_the_first_static_energy_kJ_per_mol": {"parting_the_rigid_molecules_in_rev-vdW-DF2": 173.2, "their_relaxing_in_the_gas_in_rev-vdW-DF2": -12.8, "the_D4_term_of_r²SCAN-D4": 106.5, "the_D4_term_of_PBE0-D4": 171.8}, "in_rev-vdW-DF2": {"mean_bonds_Å": {"relaxed_crystal": {"Rh–O": 2.008}, "gas": {"Rh–O": 2.006}}, "crystal": {"density_g_per_cm3": 1.456, "short_contacts_between_molecules_Å": {"H···H": 2.02, "O···H": 2.48, "C···H": 2.76}, "space_group": "P2_1/c", "hall_symbol": "-P 2ybc", "cell_Å_and_degrees": [9.459, 16.078, 18.227, 90.0, 109.018, 90.0], "fractional_sites": "Rh 0.9434 0.2525 0.1300; O 0.2073 0.3151 0.9960; O 0.1554 0.0274 0.2051; O 0.1527 0.4117 0.3137; O 0.0942 0.2553 0.0739; O 0.0664 0.1585 0.1918; O 0.0799 0.3333 0.2051; O 0.8211 0.3478 0.0726; O 0.8145 0.1800 0.0457; O 0.8050 0.2374 0.1925; C 0.0928 0.3118 0.0245; C 0.0620 0.0859 0.1628; C 0.0623 0.3531 0.2693; C 0.9810 0.3731 0.9950; C 0.9675 0.0581 0.0894; C 0.9562 0.3194 0.3008; C 0.8557 0.3859 0.0180; C 0.8523 0.1035 0.0379; C 0.8396 0.2656 0.2630; C 0.7419 0.4500 0.9753; C 0.7534 0.0632 0.9646; C 0.7359 0.2359 0.3054; C 0.4168 0.2770 0.1142; C 0.3026 0.1703 0.0091; C 0.4436 0.2927 0.9828; C 0.1714 0.0690 0.3382; C 0.3687 0.1152 0.2787; C 0.3423 0.9652 0.3097; C 0.3531 0.5067 0.3602; C 0.2482 0.4833 0.2175; C 0.3954 0.3685 0.3061; C 0.3431 0.2615 0.0275; C 0.2598 0.0471 0.2842; C 0.2884 0.4417 0.2971; H 0.9950 0.4135 0.9498; H 0.9801 0.9933 0.0755; H 0.9652 0.3399 0.3592; H 0.6640 0.4211 0.9226; H 0.7950 0.5035 0.9573; H 0.6769 0.4711 0.0119; H 0.6356 0.0715 0.9606; H 0.7779 0.9968 0.9621; H 0.7681 0.0942 0.9135; H 0.6215 0.2582 0.2753; H 0.7718 0.2567 0.3661; H 0.7318 0.1674 0.3040; H 0.4269 0.3443 0.1260; H 0.5306 0.2507 0.1323; H 0.3530 0.2486 0.1483; H 0.2320 0.1468 0.0419; H 0.4069 0.1337 0.0252; H 0.2437 0.1614 0.9466; H 0.3872 0.2856 0.9199; H 0.5493 0.2576 0.0002; H 0.4711 0.3589 0.9957; H 0.1095 0.1277 0.3222; H 0.2490 0.0758 0.3977; H 0.0934 0.0181 0.3381; H 0.4170 0.1000 0.2328; H 0.4608 0.1192 0.3342; H 0.3143 0.1763 0.2660; H 0.4289 0.9736 0.3667; H 0.3973 0.9453 0.2679; H 0.2661 0.9158 0.3152; H 0.3703 0.4802 0.4182; H 0.2787 0.5610 0.3522; H 0.4618 0.5280 0.3573; H 0.2095 0.4385 0.1697; H 0.1608 0.5306 0.2116; H 0.3485 0.5152 0.2134; H 0.4178 0.3391 0.3633; H 0.5027 0.3909 0.3023; H 0.3499 0.3218 0.2605"}, "gas": {"Rh(C8H13O3)3": {"search": "The learned potential OrbMol-v2 relaxed 40 shaken starts, with any groups turned, and no other isomer tried. DFT relaxed the shape that it has in the crystal's start, and the potential's lowest. The second ended lower, by 0.4 kJ/mol.", "ligand_atoms_at_bonding_distance": "Rh has 6 O", "dipole_D": 3.43, "structure_Å": "Rh -0.414 -0.595 -0.727; O 2.609 -2.218 1.624; O -2.924 0.874 2.246; O 1.426 2.938 -1.923; O 0.797 -1.167 0.784; O -1.386 0.543 0.628; O 0.832 0.972 -0.987; O 0.569 -1.577 -2.154; O -1.508 -2.234 -0.432; O -1.736 -0.030 -2.106; C 1.826 -1.886 0.573; C -2.327 0.066 1.341; C 0.561 1.905 -1.810; C 2.278 -2.400 -0.665; C -2.848 -1.249 1.314; C -0.572 2.010 -2.651; C 1.655 -2.235 -1.900; C -2.438 -2.277 0.467; C -1.605 1.081 -2.757; C 2.261 -2.870 -3.128; C -3.115 -3.622 0.553; C -2.736 1.336 -3.723; C 3.453 -2.376 3.799; C 2.350 -0.237 3.081; C 0.964 -2.335 3.468; C -2.752 3.084 1.149; C -1.056 2.356 2.900; C -3.452 2.751 3.538; C 3.275 4.330 -1.590; C 3.593 1.843 -1.451; C 2.328 3.084 0.375; C 2.303 -1.763 3.003; C -2.509 2.287 2.430; C 2.668 3.012 -1.114; H 3.191 -2.992 -0.626; H -3.655 -1.453 2.015; H -0.614 2.898 -3.279; H 1.532 -3.560 -3.578; H 3.183 -3.416 -2.896; H 2.475 -2.091 -3.875; H -2.364 -4.397 0.771; H -3.561 -3.868 -0.423; H -3.894 -3.643 1.324; H -2.787 0.511 -4.449; H -2.613 2.285 -4.259; H -3.690 1.347 -3.175; H 3.448 -3.471 3.701; H 3.352 -2.116 4.862; H 4.419 -1.997 3.434; H 1.505 0.221 2.554; H 3.291 0.137 2.647; H 2.316 0.070 4.139; H 0.119 -1.885 2.933; H 0.845 -2.139 4.545; H 0.944 -3.425 3.315; H -2.063 2.791 0.348; H -2.612 4.156 1.361; H -3.787 2.938 0.802; H -0.904 1.692 3.765; H -0.828 3.386 3.216; H -0.359 2.070 2.103; H -3.254 3.805 3.781; H -3.308 2.147 4.446; H -4.500 2.654 3.217; H 4.222 4.517 -1.064; H 2.589 5.166 -1.387; H 3.473 4.295 -2.671; H 3.193 0.887 -1.089; H 3.742 1.778 -2.540; H 4.574 2.015 -0.982; H 1.586 3.877 0.557; H 3.240 3.334 0.940; H 1.933 2.131 0.746"}}}, "run_times": ["r²SCAN single point on a molecule, to choose its spin, in VASP (73 atoms): 105 s on 32 vCPUs (Intel Xeon).", "rev-vdW-DF2 relaxation of a crystal and its cell in VASP (292 atoms): 3,749 s on 32 vCPUs (AMD EPYC).", "single points on a crystal, up to r²SCAN+rVV10, in VASP (292 atoms): 1,443 s on 32 vCPUs (Intel Xeon).", "single points on a crystal, up to PBE0, in VASP (292 atoms): 5,007 s on 32 vCPUs (Intel Xeon).", "rev-vdW-DF2 single point on a molecule in its crystal's shape, in VASP (73 atoms): 242 s on 32 vCPUs (Intel Xeon).", "a search of a molecule's shapes, with the learned potential OrbMol-v2 (73 atoms): 261 s on 8 vCPUs (Intel Xeon).", "rev-vdW-DF2 relaxation of a molecule in VASP, 2 runs (73 atoms): 1,149 to 1,849 s each on 32 vCPUs (AMD EPYC, Intel Xeon).", "single points on a molecule, up to r²SCAN+rVV10, in VASP (73 atoms): 988 s on 32 vCPUs (AMD EPYC).", "single points on a molecule, up to PBE0, in VASP (73 atoms): 687 s on 32 vCPUs (AMD EPYC)."]}